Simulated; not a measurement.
{"material": "amorphous Al₅₅Si₄₅ oxynitride with 6% N", "nominal_atomic_percent": {"Al": 20.56, "N": 3.76, "O": 58.86, "Si": 16.82}, "how_its_cells_were_made": "The learned potential PET-MAD-S 1.6 cooled 6 melts of about 101 atoms (starting temperature 3600 to 4200 K) at 80 to 92 K/ps, with its pressure corrected to DFT's, to 45% of their starting temperature, and then to 300 K in a few ps. VASP, in r²SCAN+rVV10 without spin, then relaxed each glass's atoms and volume at 0 K. Springs kept the hot anions from pairing. So fast a quench leaves more disorder than a real glass has, and the composition may really crystallise or unmix.", "cells": 6, "density": {"method": "The volume that VASP's r²SCAN+rVV10 gave after the learned potential's quench.", "known_error": "It was 4% from the measured density (root mean square) in 45 oxide glasses and dense films.", "g_per_cm3": 2.7}, "thermal_conductivity": {"method": "Calculated by the harmonic theory of Allen and Feldman, in r²SCAN+rVV10 without spin, by our plane-wave PAW DFT code. That relaxed each cell's atoms again at its volume, to 0.003 eV/Å, and found its force constants by perturbation theory, at 500 eV and Γ. They were interpolated to 4×4×4 wavevectors, with the long-ranged forces of the Born charges. A mode's diffusivity sums its couplings to the others by the heat flux, and we gave that sum's delta function a Gaussian's standard deviation of 1.4 to 1.6 meV, which is four spacings of the lower half of the modes. The modes have Bose–Einstein statistics, and the structure is frozen at every temperature. Anharmonicity, the long free paths of sound waves, any electrons' heat and a film's interfaces are left out.", "known_error": "It usually reads low, and it failed its check on films. For about 55 bulk oxide glasses at room temperature, it gave a median 0.8 of the measured value, and 0.65 to 1.1 for eight in ten. About a quarter of those were measured as diffusivities, which we multiplied by our own heat capacities. For 19 oxide and nitride films the median was 0.8 too, but that range was 0.5 to 1.6, and it predicted the changes between one laboratory's films no better than assuming none. In–Zn and In–Ga–Zn oxides read 0.45 to 0.75, and no oxide of Hf or Zr could be checked. Other temperatures are nearly unchecked, and the cold values can be much lower still, as Si₃N₄'s was at 100 K.", "numerical_tests": "In tests on three to fourteen oxide cells each, other k-points, a higher cutoff or HSE06 moved the value at 300 K by under 2%. Twice the atoms moved Al₂O₃'s by 2%, and SiO₂'s by −1 ± 8%. VASP's force constants, with our own sum, agreed within 3% in two cells.", "cautions": ["Some of these results are doubtful; see the notes after them."], "at_300_k_w_per_m_k": 1.1, "its_standard_error_over_the_cells": 0.04, "by_cell_at_300_k_w_per_m_k": {"1": 1.14, "2": 1.07, "3": 1.04, "4": 0.965, "5": 1.15, "6": 1.21}, "thermal_diffusivity_at_300_k_mm2_per_s": 0.534, "by_temperature_w_per_m_k": {"100 K": 0.478, "150 K": 0.709, "200 K": 0.879, "250 K": 1.0, "300 K": 1.1, "400 K": 1.22, "500 K": 1.29, "600 K": 1.34}, "notes_on_the_results": {"cautions": ["In cells 2 and 6, some interpolated modes away from Γ are imaginary, and are left out.", "In cells 2 and 6, halving or doubling the Gaussian changes the value at 100 K by 10 to 16%."]}}, "minimum_thermal_conductivity": {"method": "Cahill and Pohl's formula, for comparison, with the speeds of sound from Voigt's averages of VASP's r²SCAN+rVV10 elastic constants. For those a learned potential proposed how the ions follow a strain.", "known_error": "For about 75 oxides and nitrides, the value at 300 K was a median 1.0 times the measured one, and 0.7 to 1.6 for eight in ten. Such cells' Young's moduli average about a fifth under the measured ones, so the speeds are probably a tenth low.", "longitudinal_and_transverse_speeds_km_per_s": [6.94, 3.89], "at_300_k_w_per_m_k": 1.2, "at_high_temperature_w_per_m_k": 1.5}, "thermodynamics": {"method": "Our harmonic sums over the same r²SCAN+rVV10 modes of our DFT code, at constant volume.", "known_error": "They weren't checked against measurements. They leave out anharmonicity, expansion, the glass transition and the configurational entropy.", "heat_capacity_j_per_g_k": {"100 K": 0.245, "150 K": 0.408, "200 K": 0.548, "250 K": 0.665, "300 K": 0.761, "400 K": 0.901, "500 K": 0.993, "600 K": 1.05}, "vibrational_entropy_at_300_k_j_per_k_and_mole_of_atoms": 13.6, "zero_point_energy_mev_per_atom": 97.9}, "vibrations": {"method": "Our sums over the same harmonic r²SCAN+rVV10 modes and Allen–Feldman diffusivities of our DFT code, with the cells pooled. A participation ratio is 1 where all atoms share a mode's energy equally.", "known_error": "They weren't checked against measurements. In four cells of various glasses, VASP's wavenumbers agreed within about 5 cm⁻¹ (root mean square). So small a cell describes the lowest band poorly, and overstates a localised mode's participation ratio.", "columns": ["per cent of the modes", "their mean diffusivity in mm²/s", "per cent of the conductivity at 300 K", "their mean participation ratio at Γ", "per cent of the infrared intensity at Γ, by the Born charges of every cell"], "by_wavenumber_per_cm": {"0 to 100": [3.6, 1.091, 11.8, 0.37, 0.2], "100 to 200": [11.7, 0.74, 25.1, 0.48, 1.3], "200 to 300": [13.8, 0.61, 22.6, 0.47, 3.4], "300 to 400": [13.6, 0.5, 16.5, 0.47, 6.4], "400 to 500": [11.2, 0.414, 9.8, 0.46, 9.8], "500 to 600": [8.8, 0.369, 5.7, 0.39, 7.5], "600 to 700": [8.1, 0.326, 3.8, 0.34, 9.3], "700 to 800": [7.9, 0.258, 2.4, 0.29, 12.5], "800 to 900": [5.8, 0.201, 1.1, 0.18, 13.6], "900 to 1000": [4.5, 0.117, 0.4, 0.09, 8.4], "1000 to 1100": [5.5, 0.158, 0.4, 0.1, 14.1], "1100 to 1200": [4.5, 0.234, 0.4, 0.11, 11.6], "1200 to 1300": [0.9, 0.175, 0.0, 0.06, 1.7], "1300 to 1400": [0.1, 0.048, 0.0, 0.02, 0.2]}}, "dielectric_response": {"method": "Perturbation theory in r²SCAN+rVV10 by our DFT code, on a shifted 2×2×2 mesh, with the ions' part from the harmonic modes at Γ. One soft mode can dominate that part in a cell, so these are medians over every cell.", "known_error": "These weren't themselves checked against measurements. In 356 oxide cells both constants were a median 2% above those of a method in VASP, whose static constant erred by about 25% against measured oxides. That one was 1.6 to 1.8 times too high for five of nine films with much La or Zr, and only 0.4 to 0.6 of the four highest measured constants, those of Nb₂O₅, SrTa₂O₆, LaLuO₃ and a bismuth borate.", "electronic_dielectric_constant": 2.56, "static_dielectric_constant": 6.37, "mean_born_charges_e": {"Al": 2.74, "N": -1.99, "O": -1.73, "Si": 3.16}}, "run_times": ["r²SCAN+rVV10 relaxation, perturbation theory with a field and Allen–Feldman sums in our DFT code, 6 runs (99 to 104 atoms): 344 to 433 s each on 16 vCPUs (AMD EPYC)."]}